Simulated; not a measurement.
{"material": "P6₃/mmc NiSb(10-11) on Fm-3m Pt(100)", "family": "joints between two conductors", "design": {"substrate": "Pt", "film": "NiSb", "fit": 1}, "method": "One abrupt interface between two stoichiometric slabs in vacuum, at 0 K, with the film strained to the substrate. Indices are on the axes of each space group's standard setting. Each crystal was relaxed beforehand in r²SCAN+rVV10 in VASP. The learned potential PET-MAD ranked its faces and endings, and with D3 chose the arrangement, and but for magnetic metals and some other magnets set the film's thinning and inner displacements and each slab's far face, which DFT holds as they are. r²SCAN+rVV10 in our DFT code (PAW, 480 eV, dipole correction) relaxed up to 6 Å on each side of the interface, and the same atoms of each slab alone, for up to three pairs of endings. The values are those of the pair with the highest work of separation less the cost of its two cuts, which is the potential's less what the bare slabs gain in DFT.", "check_against_measurements": {"summary": "The works were compared with published values for 30 pairs. The 6 pairs of solid elements, whose values rest on estimated surface energies, were 0.27 J/m² off (root mean square), but the 24 of a metal on a carbide, nitride or boride, mostly measured as liquid drops and then raised by 28% (the median by which the solid metals' calculated surface energies exceed their liquids' measured surface tensions), were 1.3 J/m² too high on average, and their differences hardly beat predicting none (1.15 against 1.26 J/m²). The work functions of 41 faces, nearly all of elements, were 0.31 eV off, and 0.11 eV too low on average. Works between other compounds, and the distance, are unchecked. About a fifth of the library was added after this comparison: most of its magnets, ordered alloys and semimetals, every crystal of over 24 atoms, and those with Pr, Nd or a noble gas.", "properties": {"work of separation": {"bar": "missed, with an error in a change of 1.18 J/m², against a bar of 0.45 and 1.44 for predicting no change", "least_change_taken_as_resolved": "1.45 J/m²"}, "contact potential": {"bar": "missed, with an error in a change of 0.41 eV, against a bar of 0.30 and 0.82 for predicting no change", "least_change_taken_as_resolved": "0.45 eV"}}}, "warnings": ["Nothing tests how far the two crystals would react in time, or whether this interface could be grown. Other faces, endings or oxygen contents can give very different values."], "substrate": {"formula": "Pt", "space_group": "Fm-3m", "lattice_lengths_A": [3.935, 3.935, 3.935], "face": "(100)", "cells_in_the_ending": 1, "outer_planes_before_relaxing": "Pt, Pt at 2.0 Å", "bare_work_function_eV": 5.82}, "film": {"formula": "NiSb", "space_group": "P6_3/mmc", "lattice_lengths_A": [3.915, 3.915, 5.102], "face": "(10-11)", "cells_in_the_ending": 1, "outer_planes_before_relaxing": "Ni, NiSb at 1.3 Å, Sb at 1.6 Å, Ni at 2.8 Å", "on_the_relaxed_bare_face": "each element's outermost atom lies at a depth of 0.0 Å for Ni and 0.8 Å for Sb", "note": "The lattice lengths are the unstrained crystal's, and the bare levels the strained film's.", "bare_work_function_eV": 4.39}, "fit": "1 cell of NiSb(10-11) on 3 of Pt(100), with [1-210] along [001], in 23.2 Å² and 38 atoms; the film is strained by +0.5% and −3.6% in the plane and +1.5% along its normal", "values": {"work_of_separation_J_per_m2": 3.96, "shortest_distance_across_A": 2.51, "contact_potential_eV": -1.43}, "standard_errors": {}, "definitions": {"work_of_separation_J_per_m2": "The energy to part the interface into two relaxed slabs, with the film still strained.", "shortest_distance_across_A": "The shortest distance between an atom of the substrate and one of the film.", "contact_potential_eV": "The film's work function less the substrate's, on the bare faces that join."}, "search": ["the learned potential PET-MAD, with D3's dispersion, relaxed 32 placings of 2 pairs of endings, and has a work of separation of 3.89 J/m² for this one", "NiSb ends, before relaxing and in one cell of its face, in Ni, NiSb at 1.3 Å, Sb at 1.6 Å, Ni at 2.8 Å"], "other_endings": ["in the same DFT with NiSb ending in NiSb, Sb at 0.5 Å, Ni at 1.6 Å, NiSb at 2.9 Å, which ranks 0.61 J/m² behind: contact potential −1.14 eV and work of separation 3.35 J/m², with a bare work function of 4.68 eV for NiSb and Sb–Pt nearest across (its joined cell's furthest atom, of Pt, moved 0.36 Å)"], "bonding": "shortest distance across 2.51 Å (Ni–Pt, the film's atom first); contacts within 1.17 times their covalent radii and 0.7 Å of both atoms' shortest: Ni–Pt 21.5 per nm² at 2.51–2.68 Å, Sb–Pt 8.6 per nm² at 2.58–3.01 Å", "structure": {"cell_A": [[2.783, 2.783, 0.0], [-5.566, 2.783, 0.0], [0.0, 0.0, 38.4]], "symbols": "Pt Pt Pt Pt Pt Pt Pt Pt Pt Pt Pt Pt Pt Pt Pt Pt Pt Pt Sb Ni Sb Ni Sb Ni Sb Ni Sb Ni Sb Ni Sb Ni Sb Ni Sb Ni Sb Ni", "substrate_atoms": 18, "positions_from_the_learned_potential_A": [[-1.39, 4.18, 7.09], [-2.78, 2.78, 9.0], [-1.39, 4.17, 10.97], [-2.78, 2.78, 12.92], [-1.37, 4.16, 14.91], [-2.76, 2.76, 16.84], [1.39, 1.39, 7.09], [-2.78, 5.57, 9.0], [1.39, 1.39, 10.97], [-2.78, 5.56, 12.93], [1.39, 1.4, 14.88], [-0.03, 0.04, 16.8], [-1.39, 1.39, 7.09], [-0.0, 2.78, 9.0], [-1.39, 1.39, 10.97], [0.0, 2.78, 12.92], [-1.39, 1.39, 14.89], [0.03, 2.75, 16.99], [-2.1, 4.87, 31.31], [-2.36, 2.34, 30.83], [0.12, 2.64, 30.85], [-3.86, 3.85, 29.6], [-2.26, 2.25, 28.36], [0.27, 2.51, 28.18], [-2.75, 5.52, 27.98], [-1.17, 3.94, 26.73], [0.42, 2.36, 25.55], [-2.61, 5.38, 25.32], [-2.85, 2.84, 25.09], [-1.27, 1.26, 23.89], [-2.47, 5.24, 22.7], [-2.72, 2.71, 22.48], [-0.18, 2.95, 22.25], [-4.15, 4.14, 21.06], [-2.57, 2.57, 19.85], [-0.01, 2.79, 19.68], [-0.32, 0.32, 19.35], [-1.46, 4.24, 18.43]], "relaxed_positions_A": [[-1.39, 4.18, 7.09], [-2.78, 2.78, 9.0], [-1.39, 4.17, 10.97], [-2.79, 2.79, 12.92], [-1.38, 4.16, 14.89], [-2.76, 2.76, 16.82], [1.39, 1.39, 7.09], [-2.78, 5.57, 9.0], [1.39, 1.39, 10.97], [-2.78, 5.56, 12.91], [1.38, 1.4, 14.86], [-0.04, 0.05, 16.81], [-1.39, 1.39, 7.09], [-0.0, 2.78, 9.0], [-1.39, 1.39, 10.97], [-0.01, 2.79, 12.9], [-1.39, 1.39, 14.87], [0.03, 2.76, 16.99], [-2.09, 4.86, 31.32], [-2.35, 2.33, 30.84], [0.13, 2.63, 30.86], [-3.85, 3.84, 29.61], [-2.25, 2.24, 28.38], [0.28, 2.5, 28.19], [-2.74, 5.51, 27.99], [-1.16, 3.93, 26.74], [0.43, 2.35, 25.57], [-2.6, 5.37, 25.33], [-2.84, 2.84, 25.1], [-1.27, 1.26, 23.9], [-2.47, 5.24, 22.7], [-2.71, 2.71, 22.48], [-0.17, 2.94, 22.25], [-4.15, 4.14, 21.05], [-2.57, 2.56, 19.82], [-0.01, 2.79, 19.67], [-0.32, 0.32, 19.35], [-1.46, 4.24, 18.41]], "largest_force_eV_per_A": 0.016}, "run_times": ["structure search with the learned potential PET-MAD and D3 (38 atoms): 66 s on 16 vCPUs (AMD EPYC).", "r²SCAN+rVV10 relaxation of a slab in our DFT code, 5 runs (18 to 38 atoms): 32 to 95 s each on 16 vCPUs (Intel Xeon).", "r²SCAN+rVV10 single point of a slab in our DFT code, 5 runs (18 to 38 atoms): 26 to 131 s each on 16 vCPUs (Intel Xeon)."]}